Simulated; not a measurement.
{"subject": "Diffusion of one Ru adatom at a B step (with a triangular microfacet) of Hf(0001)", "series": ["Adatoms at a B step (with a triangular microfacet) of Hf(0001), in which the adatom changes", "Ru adatoms at a B step (with a triangular microfacet) of metals' close-packed faces, in which the substrate's metal changes"], "substrate": "The cell has Hf₁₀₈ and one adatom, in 9.48 × 22.45 Å at 90°, and is 26.1 Å high. It was cut from the hcp crystal (a = 3.160 Å in PBEsol, and r²SCAN+rVV10's c/a of 1.577), with close-packed rows along x, and its lowest 54 atoms are held. The slab is the vicinal (1 0 -1 8) face, whose straight steps have no kinks and lie only four or five rows apart. The clean slab was relaxed in each semilocal method, also from one random shake, which found nothing lower by over 0.02 eV. No other reconstruction was tried, whatever the real face does.", "method": {"PBEsol": "Plane-wave PAW in the DFT code, with a cutoff of 420 eV (the middle of a smooth one), 4 × 2 k-points shifted off Γ, Gaussian smearing of 0.15 eV extrapolated to zero, and a dipole correction. Sites and saddles were run without spin, unless a test of each found a lower magnetic state. Each site and saddle is converged to 0.03 eV/Å on DFT's own forces, and each saddle's DFT curvature along its path is negative or nearly zero, unless a doubt says otherwise. Forces had an SCF tolerance of 1e-6 eV an atom, which is looser than the default. Each energy had the default, and the program's search for lower electronic states. In a magnetic slab that search keeps the order of the slab's moments.", "r²SCAN+rVV10": "Converged in the same way at its own lattice constant (+0.8%), with a cutoff of 450 eV. Its points began at PBEsol's, and it had no search of its own for other sites or paths.", "RPBE": "Converged in the same way at its own lattice constant (+2.3%), with a cutoff of 420 eV. Its points began at PBEsol's, and it had no search of its own for other sites or paths.", "search": "The learned potential PET-MAD-S v1.6.0 and then PET-OMAD-S v1.0.0, corrected to this case's 50 PBEsol points, proposed the structures. From 23 unlike places it found 8 sites and traced 5 paths between sites, and 1 exchange with one surface atom, of which DFT followed the lowest if it came within about 0.6 eV of the hops. Every energy here is DFT's, but which sites a saddle joins, and the stability of each point in other directions, rest on that corrected potential.", "left_out": "The energies have no zero-point or thermal part, and no spin–orbit coupling. The cell is neutral, and the surface has no defects but those named."}, "known_errors": ["Against 5 measured barriers along steps, r²SCAN+rVV10's median error is 35% (0.27 eV), and against 10 measured Ehrlich–Schwoebel barriers it is 0.15 eV (120% of their mean size), with 0.68 eV the worst. PBEsol's are 39% and 136%, and RPBE's 30% and 98%. Always guessing the median measured value would err by 18% and 0.05 eV (44%), so both miss our marks. It was noticed afterwards that one measured descent probably counts from a trap at the step's brink. Counted so, r²SCAN+rVV10's median error falls to 0.10 eV (85%), which still misses. Real steps have kinks, at which descent can be easier. On flat faces, mostly of metals, r²SCAN+rVV10's barriers have a median error of 26% against 87 measurements, which misses our mark of 20%.", "Against 26 measured adsorption energies of metal atoms, nearly all on metals, r²SCAN+rVV10's median error is 26% (0.53 eV; always guessing the measured median gives 15%), and it binds too strongly in 21. That misses our mark of 10%.", "A harder search from other starts, begun on another potential, was made for 7 random cases of this sort (1 slower one had not ended, and may do worse). It changed none of 27 barriers by over 0.03 eV, and 1 more had a value in only one of the searches. Rearranged structures are only met by chance, and it met one over 0.1 eV below the usual search's lowest in none of those cases.", "In 4 random cases at steps, one more layer with a finer k-mesh and more vacuum changed barriers by a mean of 0.02 eV (4% of their mean size) and at most 0.05 eV, and adsorption energies by a mean of 0.01 eV (1% or less of their mean size) and at most 0.01 eV. It changed one case's Ehrlich–Schwoebel barriers by more, from +0.09 to -0.06 eV by a hop, and from -0.07 to -0.16 by exchange. Wider terraces weren't tried. "], "meanings": "An adsorption energy is from the clean slab and the free atom, and is negative where the atom binds. The terrace's hop runs along the step, between the first and second rows behind the edge's own. A barrier for descending counts from the lowest site at the brink, or from the terrace's if the brink has none. An Ehrlich–Schwoebel barrier is the descent's saddle less that of the terrace's hop. In an exchange the adatom takes the place of an atom of the edge, and pushes it out to the step's foot. Exchange on the terrace and along the foot isn't covered, though on some (100) faces it is the terrace's easier move.", "doubts": ["Some of these results are doubtful; see the notes after them."], "energies_eV": {"barrier for hopping on the terrace": {"r²SCAN+rVV10": 0.193, "RPBE": 0.224}, "barrier for hopping along the step's foot": {"PBEsol": 0.073, "r²SCAN+rVV10": 0.153, "RPBE": 0.119}, "barrier for descending by a hop": {"PBEsol": 1.761, "r²SCAN+rVV10": 1.739, "RPBE": 1.755}, "Ehrlich–Schwoebel barrier, by a hop": {"PBEsol": 1.312, "r²SCAN+rVV10": 1.328, "RPBE": 1.361}, "barrier for descending by exchange": {"PBEsol": 0.313, "r²SCAN+rVV10": 0.319, "RPBE": 0.377}, "Ehrlich–Schwoebel barrier, by exchange": {"PBEsol": -0.136, "r²SCAN+rVV10": -0.092, "RPBE": -0.016}, "energy at the step's foot, from the terrace": {"r²SCAN+rVV10": -1.007, "RPBE": -0.747}, "adsorption energy at the step's foot": {"PBEsol": -8.417, "r²SCAN+rVV10": -7.477, "RPBE": -6.894}, "adsorption energy in the rearranged structure": {"PBEsol": -8.67}}, "agreement_between_methods": ["The barrier for hopping along the step's foot spans 0.080 eV among these 3 methods, or 70% of their mean size.", "The adsorption energy at the step's foot spans 1.523 eV among these 3 methods, or 20% of their mean size.", "Of descent by a hop and descent by exchange, descent by exchange is lower in PBEsol, r²SCAN+rVV10 and RPBE.", "They agree on the sign of each energy that more than one of them gives."], "rates_per_second": {"about": "At 25, 100, 250 and 400 °C, for crossing one copy of that saddle from the site that its barrier counts from, by transition-state theory with no tunnelling or recrossing. Every method takes PBEsol's prefactors, which treat the adatom alone, on a held slab, as a quantum harmonic oscillator. The prefactors haven't been checked against measurements, and an error of 0.1 eV in a barrier changes a rate 49-fold at 25 °C and 5.6-fold at 400 °C.", "hopping on the terrace": {"prefactor": "3.3e12, 3.3e12, 3.3e12, 3.3e12 (from vibrations of 2.9, 3.2 and 6.3 THz at the site, and 3.2 and 5.7 THz across the saddle)", "PBEsol": "4.9e7, 4.6e8, 5.8e9, 2.4e10", "r²SCAN+rVV10": "1.8e9, 8.2e9, 4.6e10, 1.2e11", "RPBE": "5.5e8, 3.1e9, 2.3e10, 6.9e10", "fastest_over_slowest": "37, 18, 7.9, 5"}, "hopping along the step's foot": {"prefactor": "2.7e12, 2.6e12, 2.6e12, 2.6e12 (from vibrations of 2.2, 4.7 and 5.3 THz at the site, and 3.9 and 5.5 THz across the saddle)", "note": "The barrier is under 3 kT from 25 °C in PBEsol, and from 250 °C in RPBE, and from 400 °C in r²SCAN+rVV10. The motion is then no longer by separate hops, and the rate is only a scale.", "PBEsol": "1.6e11, 2.7e11, 5.2e11, 7.5e11", "r²SCAN+rVV10": "6.9e9, 2.3e10, 8.9e10, 1.9e11", "RPBE": "2.6e10, 6.5e10, 1.9e11, 3.4e11", "fastest_over_slowest": "23, 12, 5.9, 4"}, "descending by a hop": {"prefactor": "2.4e12, 2.3e12, 2.3e12, 2.3e12 (from vibrations of 2.9, 3.6 and 6.5 THz at the site, and 5.0 and 5.8 THz across the saddle)", "PBEsol": "4.0e-18, 3.9e-12, 2.5e-5, 1.5e-1", "r²SCAN+rVV10": "9.5e-18, 7.6e-12, 4.1e-5, 2.2e-1", "RPBE": "5.1e-18, 4.6e-12, 2.9e-5, 1.7e-1", "fastest_over_slowest": "2.4, 2, 1.6, 1.5"}, "descending by exchange": {"prefactor": "3.3e12, 3.3e12, 3.3e12, 3.3e12 (assumed to be that for hopping on the terrace, so these rates may be tenfold off or more)", "PBEsol": "1.7e7, 2.0e8, 3.2e9, 1.5e10", "r²SCAN+rVV10": "1.4e7, 1.6e8, 2.8e9, 1.3e10", "RPBE": "1.4e6, 2.7e7, 7.7e8, 5.0e9", "fastest_over_slowest": "12, 7.3, 4.1, 3"}}, "sites_and_saddles_in_PBEsol": {"terrace site": {"nearest_neighbours_A": "1 Hf at 2.45, 2 Hf at 2.49", "distance_beyond_the_edge's_row_A": -3.63, "height_over_the_edge's_row_A": 1.79, "most_displaced_atom_of_the_slab": "Hf, by 0.07 Å", "adatom's_Hirshfeld_moment_muB": 0.0, "change_in_the_work_function_eV": -0.01, "atoms_around_the_adatom_A": "Ru 0.00 0.00 0.00; Hf 0.00 -1.34 -2.06; Hf -1.54 1.32 -1.44; Hf 1.55 1.32 -1.44; Hf -3.12 -1.38 -1.98; Hf 3.12 -1.38 -1.98; Hf 0.00 3.91 -0.93"}, "saddle on the terrace": {"nearest_neighbours_A": "1 Hf at 2.46, 1 Hf at 2.48, 1 Hf at 2.55", "distance_beyond_the_edge's_row_A": -4.37, "height_over_the_edge's_row_A": 1.77, "most_displaced_atom_of_the_slab": "Hf, by 0.12 Å", "adatom's_Hirshfeld_moment_muB": 0.0, "change_in_the_work_function_eV": 0.0, "adatom's_rough_share_of_the_motion_along_the_path": 0.65, "atoms_around_the_adatom_A": "Ru 0.00 0.00 0.00; Hf -1.41 -0.68 -1.89; Hf 0.22 2.12 -1.27; Hf 1.73 -0.65 -1.75; Hf -2.94 2.06 -1.20; Hf 0.19 0.75 -4.05; Hf 3.39 2.10 -1.22; Hf 0.17 -3.42 -2.40"}, "site at the brink": {"energy_over_the_terrace_site_eV": -0.163, "nearest_neighbours_A": "3 Hf at 2.45", "distance_beyond_the_edge's_row_A": -0.91, "height_over_the_edge's_row_A": 1.71, "most_displaced_atom_of_the_slab": "Hf, by 0.09 Å", "adatom's_Hirshfeld_moment_muB": 0.0, "change_in_the_work_function_eV": 0.08, "atoms_around_the_adatom_A": "Ru 0.00 0.00 0.00; Hf -1.55 1.29 -1.40; Hf 1.54 1.29 -1.40; Hf 0.00 -1.36 -2.04; Hf 3.14 -1.29 -1.90; Hf -3.14 -1.29 -1.90"}, "saddle of the descent by a hop": {"energy_over_the_terrace_site_eV": 1.598, "nearest_neighbours_A": "2 Hf at 2.33, 1 Hf at 2.78", "distance_beyond_the_edge's_row_A": 0.74, "height_over_the_edge's_row_A": 0.86, "most_displaced_atom_of_the_slab": "Hf, by 0.52 Å", "adatom's_Hirshfeld_moment_muB": 0.0, "change_in_the_work_function_eV": 0.09, "adatom's_rough_share_of_the_motion_along_the_path": 0.92, "atoms_around_the_adatom_A": "Ru 0.00 0.00 0.00; Hf -2.07 -0.47 -0.95; Hf 2.07 -0.47 -0.95; Hf 0.00 0.74 -2.68; Hf 0.00 -2.61 -1.32; Hf -1.61 -1.78 -3.65; Hf 1.61 -1.79 -3.65"}, "saddle of the descent by exchange": {"energy_over_the_terrace_site_eV": 0.15, "nearest_neighbours_A": "1 Hf at 2.41, 1 Hf at 2.47, 1 Hf at 2.71, 1 Hf at 2.77", "distance_beyond_the_edge's_row_A": -1.14, "height_over_the_edge's_row_A": 1.44, "most_displaced_atom_of_the_slab": "Hf, by 0.58 Å", "adatom's_Hirshfeld_moment_muB": 0.0, "change_in_the_work_function_eV": 0.0, "adatom's_rough_share_of_the_motion_along_the_path": 0.29, "atoms_around_the_adatom_A": "Ru 0.00 0.00 0.00; Hf -0.88 1.96 -1.10; Hf 1.00 -1.42 -1.76; Hf 2.10 1.28 -1.13; Hf -2.13 -0.99 -1.46; Hf -0.57 0.21 -3.76"}, "site at the step's foot": {"nearest_neighbours_A": "1 Hf at 2.43, 1 Hf at 2.54, 2 Hf at 2.59", "distance_beyond_the_edge's_row_A": 2.04, "height_over_the_edge's_row_A": -0.55, "most_displaced_atom_of_the_slab": "Hf, by 0.38 Å", "adatom's_Hirshfeld_moment_muB": 0.0, "change_in_the_work_function_eV": 0.03, "atoms_around_the_adatom_A": "Ru 0.00 0.00 0.00; Hf 0.00 -2.40 0.34; Hf 0.00 2.05 -1.49; Hf 1.55 -0.69 -1.96; Hf -1.55 -0.69 -1.96; Hf 3.13 -2.10 0.11; Hf -3.13 -2.10 0.11; Hf 3.12 1.88 -1.31; Hf -3.13 1.89 -1.31"}, "saddle along the step's foot": {"energy_over_the_terrace_site_eV": -0.838, "nearest_neighbours_A": "1 Hf at 2.45, 1 Hf at 2.46, 1 Hf at 2.60", "distance_beyond_the_edge's_row_A": 2.08, "height_over_the_edge's_row_A": -0.52, "most_displaced_atom_of_the_slab": "Hf, by 0.22 Å", "adatom's_Hirshfeld_moment_muB": 0.0, "change_in_the_work_function_eV": 0.06, "adatom's_rough_share_of_the_motion_along_the_path": 0.82, "atoms_around_the_adatom_A": "Ru 0.00 0.00 0.00; Hf -0.80 -0.75 -2.19; Hf 0.80 -2.32 0.18; Hf 0.79 1.99 -1.47; Hf -2.27 -2.03 0.03; Hf 2.30 -0.72 -1.89; Hf -2.28 1.78 -1.34"}, "rearranged structure": {"energy_over_the_terrace_site_eV": -1.164, "nearest_neighbours_A": "1 Hf at 2.50, 1 Hf at 2.60, 1 Hf at 2.61, 1 Hf at 2.62, 1 Hf at 2.72", "distance_beyond_the_edge's_row_A": -0.39, "height_over_the_edge's_row_A": -0.22, "most_displaced_atom_of_the_slab": "Hf, by 1.99 Å, with its neighbours 1 Ru at 2.50, 1 Hf at 2.89, 1 Hf at 2.91, 1 Hf at 3.07, 1 Hf at 3.19 Å", "adatom's_Hirshfeld_moment_muB": 0.0, "change_in_the_work_function_eV": -0.08, "atoms_around_the_adatom_A": "Ru 0.00 0.00 0.00; Hf -0.80 2.28 0.65; Hf 2.54 0.34 0.42; Hf 1.06 -2.39 -0.13; Hf -0.64 -0.98 -2.35; Hf 1.02 1.79 -1.77; Hf -2.15 -2.40 -0.21; Hf -3.26 0.28 0.23; Hf -2.10 1.79 -1.88; Hf 2.49 -0.92 -2.28"}}, "clean_surface": {"work_function_eV": {"PBEsol": 4.03, "r²SCAN+rVV10": 4.02, "RPBE": 3.82}, "largest_Hirshfeld_moment_of_an_atom_muB": {"PBEsol": 0.0, "r²SCAN+rVV10": 0.84, "RPBE": 0.0}}, "free_atom": {"moment_muB": {"PBEsol": 4.0, "r²SCAN+rVV10": 4.0, "RPBE": 4.0}}, "notes_on_the_results": {"doubts": ["The search met a structure in which the atom has gone beneath the surface, or displaced or reacted with its atoms, and which is 0.25 eV lower in PBEsol. So any barriers are those of a metastable adatom. In PBEsol that structure is the exchange's end.", "For the site at the brink and saddle along the step's foot, the program warned in RPBE that it couldn't rule out a lower magnetic state.", "The clean slab is magnetic in r²SCAN+rVV10 (up to 0.84 μB on an atom), but not in PBEsol and RPBE. That magnetism may be an error of the functional, which its values then carry."]}, "run_times": ["r²SCAN+rVV10 relaxation of a bulk metal in the DFT code (2 atoms): 16 s on 8 vCPUs (AMD EPYC).", "r²SCAN+rVV10 relaxation of a clean slab (108 atoms): 656 s on one H100.", "PBEsol relaxation of a bulk metal in the DFT code (2 atoms): 10 s on 8 vCPUs (AMD EPYC).", "PBEsol relaxation of a clean slab, 2 runs (108 atoms): 37 to 56 s each on one H100.", "search for sites and paths on the learned potential PET-MAD-S v1.6.0 (109 atoms): 603 s on 8 vCPUs (AMD EPYC).", "PBEsol single points that steer the search in the DFT code, 8 runs (109 atoms): 24 to 38 s each on one H100.", "search for sites and paths on the learned potential PET-OMAD-S v1.0.0, corrected to the DFT points so far, 5 runs (109 atoms): 220 to 615 s each on 8 vCPUs (AMD EPYC, Intel Xeon).", "PBEsol points that settle a minimum, and its search for lower states, in the DFT code, 6 runs (109 atoms): 71 to 93 s each on one H100.", "PBEsol points that settle a saddle, and its search for lower states, in the DFT code, 5 runs (109 atoms): 83 to 99 s each on one H100.", "PBEsol single point of a clean slab, with the search for lower states, in the DFT code (108 atoms): 53 s on one H100.", "PBEsol states of a free atom in the DFT code (1 atoms): 14 s on 8 vCPUs (AMD EPYC).", "PBEsol single points for the adatom's vibrations in the DFT code, 6 runs (109 atoms): 44 to 52 s each on one H100.", "r²SCAN+rVV10 single point of a clean slab, with the search for lower states, in the DFT code (108 atoms): 179 s on one H100.", "r²SCAN+rVV10 states of a free atom in the DFT code (1 atoms): 40 s on 8 vCPUs (AMD EPYC).", "r²SCAN+rVV10 points that settle a minimum, and its search for lower states, in the DFT code, 3 runs (109 atoms): 305 to 439 s each on one H100.", "r²SCAN+rVV10 points that settle a saddle, and its search for lower states, in the DFT code, 5 runs (109 atoms): 310 to 835 s each on one H100.", "RPBE relaxation of a bulk metal in the DFT code (2 atoms): 22 s on 8 vCPUs (AMD EPYC).", "RPBE relaxation of a clean slab, 2 runs (108 atoms): 85 to 247 s each on one H100.", "RPBE single point of a clean slab, with the search for lower states, in the DFT code (108 atoms): 235 s on one H100.", "RPBE states of a free atom in the DFT code (1 atoms): 16 s on 8 vCPUs (AMD EPYC).", "RPBE points that settle a minimum, and its search for lower states, in the DFT code, 3 runs (109 atoms): 226 to 358 s each on one H100.", "RPBE points that settle a saddle, and its search for lower states, in the DFT code, 5 runs (109 atoms): 245 to 311 s each on one H100."]}